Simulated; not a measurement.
{"formula": "TbNi2Si2", "space_group": "I4/mmm", "property": "electric field gradients and quadrupole couplings", "method": {"name": "r²SCAN", "program": "our DFT code", "known_error": "In our tests on 74 crystals, 83 quadrupole couplings of various elements lay typically 10% from the measured ones, and within 25% four times in five, though small ones can be far off."}, "notes": ["In our tests on five metals of lanthanides with 4f in the core, each relaxed in both codes, our DFT code's and VASP's gradients at atoms other than the lanthanide and Pt differed by up to a quarter, and small ones and their asymmetries by more.", "The remaining notes are on the crystal's structure and ground state.", "Tb is calculated as trivalent, with its 4f electrons held in the core, so their moment and levels are left out. Its PAW file is pslibrary's, regenerated with an added f projector that was set by agreement with VASP."], "caution": "Some of these results are doubtful; see the notes after them.", "values": {"sites": null}, "structure": {"cell": {"a": 3.953, "c": 9.487}, "sites": [["Tb", "2a", 0, 0, 0], ["Ni", "4d", 0, 0.5, 0.25], ["Si", "4e", 0, 0, 0.3718]], "relaxed_in": "r²SCAN", "starting_structure": "a measured one from the Crystallography Open Database"}, "ground_state": {"method": "r²SCAN", "program": "our DFT code", "energy_above_hull_meV_per_atom": 0, "magnetic_order_without_4f_moments": "none"}, "notes_on_the_results": {"notes": ["The gradients are for atoms at rest. Vzz is the tensor's principal value of largest size, in 10²¹ V/m², and η its asymmetry. C_Q is the size of eQVzz/h, for ⁶¹Ni, which has spin 3/2 and Q = +162 mb (Stone, IAEA, INDC(NDS)-0833, 2021). None is given as a value, since a gradient at Ni didn't settle.", "The gradient at Ni didn't settle, since its Vzz of about +0.10 changes by 0.09 on a coarser mesh of k-points.", "Vzz at other sites: Tb −1.46, Si +2.26. Vzz at Tb is unsure, since the 4f electrons are frozen as a round shell, which leaves out their own gradient.", "At another element's site that isn't called unsure, a coarser mesh of k-points may change the gradient by up to a quarter, or by 0.04 × 10²¹ V/m² where it is small."]}, "run_times": {"this_property": ["Our DFT code, r²SCAN single point with electric field gradients, 2 runs (5 atoms): 14 s (3,087 k-points) and 32 s (5,400 k-points) on 4 vCPUs."]}}